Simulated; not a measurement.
{"material": "amorphous Al₅₃La₄₇ oxide", "family": "amorphous high-κ oxides", "design": {"base": "Al", "second": "La", "second_percent": 47, "third": null, "third_percent": 0, "fourth": null, "fourth_percent": 0, "nitrogen": 0}, "nominal_atomic_percent": {"Al": 21.2, "La": 18.8, "O": 60.0}, "method": "One cell of this glass, which learned potentials quenched from the melt and DFT then relaxed. One cell's values scatter about the glass's. Springs kept the hot anions from pairing. So fast a quench leaves more disorder than a real glass has, and the composition may really crystallise or unmix. VASP then calculated the cells in r²SCAN+rVV10 at one k-point, without spin. A cell counts as relaxed if no force is over 0.15 eV/Å. A learned potential proposes how the ions follow a strain or a field, and directions in which it slides are pinned. That can leave one cell's modulus a fifth too high. The moduli are Voigt's averages, an upper bound. Neighbours are counted within 1.32 times the cation's usual distance to its three nearest anions, and their means are over the cations. The mean bond length averages each kind of bond's median. The formation energy is from the elements' crystals and molecules, whose runs had their own cutoff and k-meshes, with no correction. The electrons' responses are plain r²SCAN's. The spectrum is of independent electrons on a finer mesh, with the empty bands raised by HSE06's shift. Tauc's line is fitted where α is 30,000 to 200,000 per cm, and no gap is given where it ends well below the cells' lowest transitions. The index is at 633 nm, from ε∞ in a finite field, with that spectrum's dispersion.", "check_against_measurements": {"summary": "Against measurements on dense films and bulk glasses of oxides and oxynitrides, this method's mean error, and its root-mean-square error in a change, were: density 1% low and 5% (45 cases); Young's modulus 18% low and 21% (29 cases); index 1% high and 3% (34 cases); dielectric constant κ 3% low and 37% (76 cases); Tauc gap 13% low and 23% (31 cases, and 1 with no value). Over amorphous materials of all sorts, they were 1% high and 2% for 50 bond lengths, and 1% high and 13% for 53 coordination numbers. No formation energy or thermal conductivity was compared.", "properties": {"density": {"bar": "met", "least_change_taken_as_resolved": "12%"}, "Young's modulus": {"bar": "missed, with an error in a change of 21% (23% among films), against a bar of 11% and 64% for predicting no change", "least_change_taken_as_resolved": "26%"}, "refractive index": {"bar": "missed, with an error in a change of 4.1% among films, against a bar of 3.5% and 19% for predicting no change", "least_change_taken_as_resolved": "7%"}, "dielectric constant κ": {"bar": "missed, with an error in a change of 37% (45% among films), against a bar of 15% and 90% for predicting no change", "least_change_taken_as_resolved": "57%"}, "Tauc gap": {"bar": "missed, with an error in a change of 23%, against a bar of 9% and 39% for predicting no change", "least_change_taken_as_resolved": "26%"}, "mean bond length": {"bar": "missed, with an error in a change of 2.7% among films, against a bar of 2% and 22% for predicting no change", "least_change_taken_as_resolved": "4%"}, "mean coordination number": {"bar": "missed, with an error in a change of 13% (15% among films), against a bar of 10% and 69% for predicting no change", "least_change_taken_as_resolved": "17%"}}}, "atoms_in_the_cell": {"Al": 21, "La": 19, "O": 60}, "density_g_per_cm3": 4.835, "youngs_modulus_gpa": 89.567, "mean_coordination": 5.25, "mean_bond_length_angstrom": 2.195, "formation_energy_ev_per_atom": -3.493, "bulk_modulus_gpa": 82.218, "shear_modulus_gpa": 33.967, "failures": [], "structure_from_the_learned_potential": {"cubic_cell_side_angstrom": 11.245, "positions_angstrom": {"Al": [[6.702, 1.053, 1.17], [3.558, 1.714, 8.925], [6.769, 6.542, 4.441], [2.811, 10.712, 4.874], [4.739, 5.109, 2.46], [3.574, 3.182, 0.431], [9.6, 6.909, 3.667], [6.634, 8.912, 10.137], [1.814, 8.693, 0.307], [1.26, 7.082, 9.004], [6.486, 1.397, 4.112], [0.982, 4.18, 9.859], [4.166, 5.704, 5.127], [3.228, 7.675, 2.893], [4.665, 9.71, 1.235], [9.928, 7.102, 7.501], [9.561, 10.893, 0.867], [3.779, 0.892, 2.535], [1.002, 8.709, 6.635], [5.955, 9.797, 5.218], [3.174, 4.766, 8.102]], "La": [[0.791, 5.13, 1.727], [9.462, 2.886, 10.538], [10.003, 9.857, 9.26], [1.197, 0.784, 11.163], [4.182, 2.515, 5.849], [7.106, 0.791, 8.349], [9.018, 10.302, 5.792], [6.839, 7.496, 7.492], [9.222, 6.663, 10.982], [0.474, 1.247, 7.192], [0.322, 9.675, 3.25], [6.256, 3.891, 10.012], [3.793, 10.022, 7.911], [0.964, 5.19, 5.392], [7.605, 8.966, 2.38], [8.595, 3.744, 6.318], [8.08, 4.223, 2.444], [10.918, 2.129, 3.576], [4.32, 6.941, 10.794]], "O": [[8.421, 5.93, 4.595], [2.476, 0.831, 5.945], [1.735, 8.205, 2.01], [5.766, 6.03, 5.786], [4.482, 8.888, 2.744], [3.101, 6.878, 4.439], [4.92, 4.191, 0.969], [8.925, 8.533, 7.382], [5.086, 0.168, 1.455], [4.676, 1.29, 3.966], [7.869, 3.078, 8.553], [6.963, 10.918, 4.261], [0.171, 10.046, 7.391], [1.676, 9.375, 5.171], [10.988, 3.266, 6.116], [8.758, 5.833, 7.53], [6.031, 8.832, 0.527], [2.196, 4.11, 11.137], [0.711, 9.825, 10.894], [0.013, 7.246, 6.371], [9.385, 9.136, 0.63], [10.778, 7.417, 9.053], [10.025, 0.565, 10.68], [10.877, 4.974, 10.642], [4.487, 5.41, 9.044], [6.723, 8.279, 4.667], [6.778, 2.16, 2.54], [6.576, 2.195, 5.698], [3.238, 4.957, 6.381], [10.78, 0.171, 4.872], [7.075, 1.815, 10.892], [4.339, 4.361, 3.988], [2.147, 8.131, 7.887], [11.208, 6.319, 3.614], [5.19, 8.609, 9.112], [1.56, 5.35, 8.602], [4.302, 2.398, 10.314], [3.603, 6.302, 1.805], [10.238, 3.432, 1.625], [4.78, 1.012, 7.888], [4.268, 10.001, 5.53], [8.914, 6.683, 2.048], [8.905, 2.97, 4.172], [2.404, 0.42, 9.124], [1.951, 7.208, 10.608], [7.975, 11.155, 1.552], [7.633, 10.198, 9.645], [6.222, 5.969, 2.882], [2.53, 11.063, 3.162], [10.891, 0.21, 1.9], [9.507, 8.668, 3.916], [2.907, 1.958, 1.472], [9.304, 0.527, 7.594], [1.26, 3.892, 3.513], [7.989, 4.659, 0.037], [2.908, 3.043, 8.025], [7.281, 7.285, 9.863], [0.402, 2.565, 9.497], [3.429, 9.327, 0.092], [6.561, 9.918, 6.875]]}}, "structure_relaxed_by_dft": {"cubic_cell_side_angstrom": 11.268, "positions_angstrom": {"Al": [[6.719, 1.044, 1.174], [3.569, 1.719, 8.944], [6.785, 6.566, 4.452], [2.826, 10.735, 4.885], [4.746, 5.129, 2.471], [3.575, 3.183, 0.444], [9.631, 6.922, 3.674], [6.645, 8.919, 10.161], [1.828, 8.725, 0.312], [1.264, 7.094, 9.034], [6.498, 1.411, 4.113], [0.985, 4.198, 9.895], [4.178, 5.723, 5.146], [3.235, 7.693, 2.904], [4.681, 9.721, 1.24], [9.95, 7.113, 7.509], [9.579, 10.902, 0.864], [3.79, 0.881, 2.533], [1.011, 8.715, 6.646], [5.974, 9.829, 5.235], [3.186, 4.778, 8.118]], "La": [[0.789, 5.165, 1.734], [9.475, 2.893, 10.562], [10.026, 9.872, 9.28], [1.192, 0.8, 11.177], [4.194, 2.519, 5.855], [7.13, 0.783, 8.397], [9.04, 10.314, 5.799], [6.846, 7.529, 7.501], [9.231, 6.675, 10.995], [0.466, 1.24, 7.19], [0.331, 9.706, 3.261], [6.251, 3.894, 10.055], [3.793, 10.041, 7.934], [0.977, 5.187, 5.386], [7.615, 8.981, 2.382], [8.603, 3.74, 6.339], [8.091, 4.246, 2.444], [10.919, 2.135, 3.569], [4.317, 6.948, 10.817]], "O": [[8.436, 5.956, 4.589], [2.474, 0.847, 5.939], [1.742, 8.229, 2.017], [5.783, 6.057, 5.805], [4.507, 8.892, 2.745], [3.107, 6.887, 4.446], [4.918, 4.202, 0.981], [8.95, 8.546, 7.394], [5.108, 0.159, 1.456], [4.69, 1.298, 3.96], [7.833, 3.089, 8.563], [6.982, 10.952, 4.278], [0.169, 10.055, 7.399], [1.694, 9.397, 5.193], [11.001, 3.274, 6.135], [8.778, 5.846, 7.518], [6.047, 8.84, 0.529], [2.19, 4.11, 11.18], [0.709, 9.852, 10.928], [0.02, 7.253, 6.383], [9.397, 9.142, 0.616], [10.797, 7.428, 9.067], [10.036, 0.565, 10.699], [10.91, 5.008, 10.676], [4.502, 5.42, 9.067], [6.749, 8.308, 4.684], [6.8, 2.158, 2.535], [6.579, 2.227, 5.695], [3.252, 4.972, 6.399], [10.799, 0.17, 4.875], [7.102, 1.809, 10.918], [4.357, 4.379, 4.006], [2.15, 8.143, 7.912], [11.243, 6.331, 3.626], [5.197, 8.642, 9.137], [1.58, 5.362, 8.641], [4.3, 2.401, 10.344], [3.6, 6.317, 1.81], [10.24, 3.412, 1.605], [4.803, 1.007, 7.928], [4.286, 10.042, 5.557], [8.976, 6.674, 2.041], [8.916, 2.998, 4.175], [2.398, 0.434, 9.133], [1.949, 7.23, 10.642], [7.989, 11.157, 1.555], [7.659, 10.198, 9.67], [6.23, 6.001, 2.891], [2.544, 11.072, 3.17], [10.907, 0.204, 1.906], [9.534, 8.685, 3.913], [2.91, 1.933, 1.462], [9.324, 0.544, 7.593], [1.248, 3.895, 3.509], [7.999, 4.663, 0.039], [2.938, 3.052, 8.036], [7.29, 7.293, 9.874], [0.398, 2.582, 9.53], [3.44, 9.36, 0.095], [6.584, 9.93, 6.893]]}}, "run_times": ["melt and quench on the learned potential PET-MAD-S 1.6 (with VASP's single points, to correct its pressure), 6 runs (100 atoms): 5,650 to 7,904 s each on 4 vCPUs (AMD EPYC).", "r²SCAN+rVV10 relaxation in VASP, 6 runs (100 atoms): 570 to 964 s each on 16 vCPUs (AMD EPYC).", "r²SCAN response to a field in VASP, 4 runs (100 atoms): 1,645 to 2,413 s each on 16 vCPUs (AMD EPYC, Intel Xeon).", "r²SCAN response to a field in VASP (again, by damped steps, as the Born charges had missed their sum rule) (100 atoms): 3,191 s on 16 vCPUs (AMD EPYC).", "r²SCAN+rVV10 force constants in VASP, 4 runs (100 atoms): 1,135 to 1,813 s each on 16 vCPUs (AMD EPYC, Intel Xeon).", "r²SCAN+rVV10 elastic constants in VASP, 6 runs (100 atoms): 1,162 to 1,896 s each on 16 vCPUs (AMD EPYC, Intel Xeon).", "HSE06 levels in VASP, 4 runs (100 atoms): 289 to 446 s each on 16 vCPUs (AMD EPYC).", "r²SCAN optical spectrum in VASP, 4 runs (100 atoms): 803 to 1,506 s each on 16 vCPUs (AMD EPYC)."]}